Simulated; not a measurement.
{"material": "amorphous SiO₂/largely crystalline HfO₂ with an oxide layer of 75% Ta and 25% Ga", "family": "dipole layers between amorphous silica and largely crystalline hafnia", "design": {"dopant": "Ga", "codopant": "Ta", "share": 75}, "added_cations_1e14_per_cm2": {"Ga": 1.81, "Ta": 5.44}, "method": "Learned potentials made this structure. NEP89 quenched the two films, and PET-MAD relaxed them, and then, with every mass set to 25 u, melted the middle of the stack at 5000 K, held it at 3200 K for 4.5 ps, cooled it to 1400 K in 9 ps and then to 100 K, and relaxed it. r²SCAN at 500 eV (PAW, Γ point, dipole correction) then relaxed it for up to 12 steps, towards 0.12 eV/Å. Atoms tagged 0 stayed where the potentials put them, and those tagged 2 moved as one body. The undoped stacks' and crystalline oxides' values were calculated beforehand in the DFT code, with the same PAW files. A threshold shift is the vacuum step of a blank, which is the same stack with a layer of HfO₂, less this stack's.", "check_against_measurements": "This method missed its check: for six elements, differences between mean shifts were 0.32 V off, where 0.25 was allowed and predicting no change gives 0.44. That supports a large change's direction, and not its size. The other quantities are unchecked. No measured shift was compared for Ga.", "limits": "There is no silicon channel, gate metal or fixed charge, and the layer was put at the interface by hand. The potentials have no explicit long-range electrostatics. PET-MAD's energies favour large dipoles more than r²SCAN's do, so it probably exaggerates differences between layers. The slab's free faces can set its gap. The melt's height is fixed by an assumed volume for each oxide, which the added thickness mostly repeats.", "note": "This is one small glass. Its step scatters from glass to glass by 0.6 to 1.2 V, depending on the layer, so only the mean of many is a prediction. A state's shares are as the DFT code divides it among the atoms, and another division would give other shares.", "zero_of_the_shifts": "The blank only adds HfO₂ to HfO₂, which should shift nothing, yet its vacuum step lies 0.26 ± 0.05 V from that of the stack with no layer, for an unknown cause. So the zero of these shifts is unsure by about that much, and those from the blank were mostly more negative than the measured ones. This layer's mean shift is negative from the blank and positive from the stack with no layer, so the calculation doesn't show which way it moves a threshold.", "threshold_shift_of_all_cells_V": {"mean": -0.124, "standard_error": 0.075, "cells": 127, "mean_from_the_stack_with_no_layer": 0.145}, "r2SCAN": {"vacuum_step_hafnia_less_silica_eV": -0.914, "slab_gap_eV": 3.676, "highest_filled_state_shares": {"O": 0.94, "Si": 0.0, "Hf": 0.05, "Ga": 0.0, "Ta": 0.0}, "lowest_empty_state_shares": {"O": 0.36, "Si": 0.04, "Hf": 0.0, "Ga": 0.0, "Ta": 0.6}, "threshold_shift_V": -0.981, "largest_force_left_eV_per_angstrom": 0.077, "dopants": {"Ga": {"effective_coordination_number": 4.45, "oxygen_bond_angstrom": 1.887, "share_of_its_oxygens_on_Si": 0.25, "share_of_its_oxygens_on_Hf": 0.5}, "Ta": {"effective_coordination_number": 5.45, "oxygen_bond_angstrom": 1.97, "share_of_its_oxygens_on_Si": 0.31, "share_of_its_oxygens_on_Hf": 0.38}}, "Si_O_Si_bridges": 42, "oxygens_on_one_Si": 12, "O_O_bonds": 0}, "structure_from_the_learned_potentials": {"cell_angstrom": [10.5, 10.5, 29.0], "elements": "O O O O Si Si O Si Si Si Si O O Si O O O O Si O O O Si O O O Si Si O Si Si Si Si O O O O Si O O O Si O Si O O O O Si O O O O O O Si Si O Si O O O O O Si O O O O Si O O Hf O O O O O O O O O O O O O O Hf O Hf O Hf O O Hf O O O O O Hf Hf O Hf O O O O O Hf O Hf Hf Hf O Hf O Hf O Hf O O O O O O Hf Hf Hf O Hf O O O Hf Hf Hf O O O O Hf Hf O Ga O Ta O O O O O O O O O O Ta O O Ta O O Ta Ga O O O Ta Ta", "tags": "11100110101111110100100100100100010101110111101110000011010011101010010111211112112221122211221212112121222222211222121212121112221211212112111211111111111111111111111111", "positions_angstrom": [[2.048, 3.134, 10.236], [4.402, 7.836, 14.944], [0.179, 5.723, 13.196], [1.158, 9.436, 7.099], [10.282, 9.322, 7.906], [6.699, 6.602, 12.253], [0.779, 3.72, 15.044], [3.871, 9.848, 6.414], [1.684, 5.357, 12.632], [7.702, 5.45, 6.365], [4.027, 0.149, 9.328], [2.157, 0.997, 13.213], [2.121, 8.847, 14.132], [9.778, 6.987, 12.766], [6.047, 3.302, 14.679], [5.404, 0.329, 14.903], [6.388, 6.367, 6.166], [1.352, 9.687, 11.663], [8.786, 3.986, 8.758], [4.925, 8.612, 6.244], [10.257, 4.389, 9.325], [4.45, 1.598, 8.735], [5.206, 7.167, 6.926], [9.212, 9.837, 11.908], [5.641, 7.363, 8.492], [8.546, 9.056, 5.326], [7.039, 4.43, 14.01], [4.771, 2.083, 7.222], [7.656, 3.997, 5.63], [1.344, 4.521, 9.765], [1.164, 9.407, 5.488], [3.706, 4.853, 7.822], [9.131, 0.048, 5.728], [4.735, 5.006, 9.061], [3.899, 6.18, 6.886], [7.361, 3.989, 12.468], [9.299, 10.493, 7.358], [6.798, 3.01, 11.294], [7.438, 7.528, 16.181], [6.004, 8.072, 12.156], [9.624, 7.906, 7.445], [10.458, 9.18, 11.083], [3.833, 9.44, 12.386], [8.887, 9.63, 13.496], [5.08, 9.689, 10.102], [0.422, 7.996, 5.079], [3.214, 0.802, 10.612], [6.328, 5.937, 10.808], [5.207, 6.4, 9.736], [3.931, 3.467, 6.99], [6.352, 2.299, 7.09], [4.395, 0.877, 6.178], [0.125, 0.099, 5.022], [2.744, 9.601, 5.229], [4.091, 2.34, 13.243], [2.351, 9.896, 12.912], [9.46, 7.758, 5.809], [10.422, 7.604, 11.416], [7.792, 2.586, 6.436], [8.871, 6.288, 5.589], [5.104, 3.151, 10.962], [6.725, 1.586, 12.12], [8.292, 6.639, 12.323], [8.246, 1.367, 5.446], [4.734, 8.649, 11.325], [8.867, 2.793, 7.647], [2.684, 6.405, 13.359], [2.251, 5.004, 8.52], [7.91, 5.144, 7.97], [2.852, 7.445, 14.65], [3.472, 9.816, 8.001], [10.412, 9.448, 9.498], [1.788, 9.548, 18.556], [3.034, 7.845, 18.398], [1.526, 9.537, 23.975], [0.567, 4.524, 17.715], [8.604, 7.676, 18.296], [5.796, 9.727, 17.086], [5.631, 9.775, 19.786], [6.768, 6.039, 23.978], [8.442, 9.39, 20.284], [3.425, 0.371, 18.064], [1.84, 7.787, 22.158], [9.584, 9.542, 23.926], [9.58, 6.046, 23.933], [8.602, 9.779, 16.8], [9.488, 0.345, 14.353], [5.621, 0.789, 23.547], [4.371, 4.296, 21.965], [8.213, 6.042, 22.456], [5.652, 2.381, 17.271], [4.433, 7.94, 19.838], [4.37, 0.789, 21.96], [7.096, 4.291, 22.162], [7.165, 6.062, 17.863], [7.095, 0.79, 22.162], [3.612, 6.032, 20.268], [4.326, 6.049, 23.923], [8.617, 6.02, 20.313], [0.31, 2.538, 19.85], [5.625, 4.291, 23.55], [4.309, 0.843, 19.877], [7.095, 7.791, 22.165], [4.364, 4.168, 19.844], [1.844, 0.789, 22.158], [9.623, 0.791, 21.972], [9.582, 2.54, 23.927], [6.769, 9.541, 23.978], [1.841, 4.293, 22.153], [2.958, 9.538, 22.442], [4.328, 9.542, 23.915], [9.761, 0.861, 19.823], [6.094, 8.797, 15.282], [0.378, 0.789, 23.553], [9.622, 4.293, 21.973], [5.62, 7.79, 23.551], [9.34, 2.34, 16.523], [0.379, 4.29, 23.554], [0.514, 7.844, 18.027], [0.376, 7.788, 23.556], [0.424, 9.25, 16.046], [1.525, 6.036, 23.976], [0.488, 9.524, 20.074], [1.525, 2.543, 23.969], [7.956, 0.878, 18.69], [3.539, 4.575, 17.893], [7.176, 2.781, 18.705], [2.961, 6.04, 22.445], [8.211, 9.541, 22.454], [4.328, 2.541, 23.914], [9.962, 4.328, 19.741], [6.769, 2.54, 23.974], [6.155, 4.664, 19.064], [3.098, 9.584, 20.304], [8.213, 2.54, 22.453], [9.898, 7.642, 19.922], [2.96, 2.542, 22.44], [3.173, 2.557, 20.308], [8.397, 2.75, 20.327], [9.623, 7.788, 21.972], [0.712, 6.008, 19.782], [1.892, 6.128, 17.862], [7.261, 9.407, 18.546], [4.37, 7.789, 21.962], [4.743, 0.756, 16.666], [5.93, 5.258, 16.484], [3.402, 2.49, 11.449], [8.512, 4.377, 18.042], [9.648, 8.159, 13.952], [1.581, 5.53, 11.01], [7.772, 3.353, 9.987], [3.644, 2.099, 15.901], [8.376, 4.47, 14.91], [4.131, 7.309, 10.581], [1.272, 1.332, 15.577], [9.8, 6.192, 16.189], [6.088, 7.448, 18.834], [4.629, 3.911, 16.347], [7.375, 9.379, 13.885], [6.275, 5.863, 13.653], [9.873, 4.178, 16.159], [3.368, 4.293, 15.065], [2.151, 3.76, 12.764], [9.551, 8.028, 16.507], [5.776, 1.652, 13.712], [2.185, 6.767, 15.986], [5.646, 2.352, 19.927], [0.329, 0.462, 18.05], [2.348, 2.562, 14.547], [10.156, 0.596, 16.161]]}, "structure_after_r2SCAN": {"cell_angstrom": [10.5, 10.5, 29.0], "elements": "O O O O Si Si O Si Si Si Si O O Si O O O O Si O O O Si O O O Si Si O Si Si Si Si O O O O Si O O O Si O Si O O O O Si O O O O O O Si Si O Si O O O O O Si O O O O Si O O Hf O O O O O O O O O O O O O O Hf O Hf O Hf O O Hf O O O O O Hf Hf O Hf O O O O O Hf O Hf Hf Hf O Hf O Hf O Hf O O O O O O Hf Hf Hf O Hf O O O Hf Hf Hf O O O O Hf Hf O Ga O Ta O O O O O O O O O O Ta O O Ta O O Ta Ga O O O Ta Ta", "tags": "11100110101111110100100100100100010101110111101110000011010011101010010111211112112221122211221212112121222222211222121212121112221211212112111211111111111111111111111111", "positions_angstrom": [[2.038, 3.105, 10.17], [4.53, 7.787, 14.828], [0.266, 5.763, 13.166], [1.158, 9.436, 7.099], [10.282, 9.322, 7.906], [6.75, 6.573, 12.208], [0.879, 3.75, 14.908], [3.871, 9.848, 6.414], [1.747, 5.354, 12.575], [7.702, 5.45, 6.365], [4.049, 0.133, 9.314], [2.199, 0.954, 13.147], [2.241, 8.798, 14.075], [9.826, 6.998, 12.735], [6.129, 3.23, 14.559], [5.407, 0.289, 14.737], [6.388, 6.367, 6.166], [1.471, 9.55, 11.623], [8.786, 3.986, 8.758], [4.925, 8.612, 6.244], [10.254, 4.387, 9.318], [4.45, 1.598, 8.735], [5.206, 7.167, 6.926], [9.329, 9.896, 11.819], [5.641, 7.363, 8.492], [8.546, 9.056, 5.326], [7.098, 4.387, 13.908], [4.771, 2.083, 7.222], [7.656, 3.997, 5.63], [1.338, 4.505, 9.742], [1.164, 9.407, 5.488], [3.706, 4.853, 7.822], [9.131, 0.048, 5.728], [4.733, 5.011, 9.06], [3.899, 6.18, 6.886], [7.431, 3.923, 12.38], [9.299, 10.493, 7.358], [6.817, 2.978, 11.213], [7.548, 7.56, 15.994], [6.098, 8.064, 12.122], [9.624, 7.906, 7.445], [10.546, 9.157, 11.039], [3.955, 9.474, 12.363], [8.983, 9.714, 13.395], [5.137, 9.69, 10.064], [0.422, 7.996, 5.079], [3.206, 0.762, 10.577], [6.412, 5.941, 10.744], [5.236, 6.394, 9.729], [3.931, 3.467, 6.99], [6.352, 2.299, 7.09], [4.395, 0.877, 6.178], [0.125, 0.099, 5.022], [2.744, 9.601, 5.229], [4.136, 2.31, 13.121], [2.446, 9.863, 12.869], [9.46, 7.758, 5.809], [10.383, 7.585, 11.338], [7.792, 2.586, 6.436], [8.871, 6.288, 5.589], [5.139, 3.156, 10.885], [6.743, 1.528, 11.975], [8.332, 6.59, 12.393], [8.246, 1.367, 5.446], [4.821, 8.655, 11.301], [8.867, 2.793, 7.647], [2.794, 6.375, 13.259], [2.251, 5.004, 8.52], [7.91, 5.144, 7.97], [2.98, 7.395, 14.56], [3.472, 9.816, 8.001], [10.491, 9.463, 9.472], [1.918, 9.585, 18.354], [3.198, 7.92, 18.198], [1.7, 9.6, 23.771], [0.69, 4.618, 17.557], [8.749, 7.723, 18.097], [5.944, 9.749, 16.909], [5.793, 9.836, 19.586], [6.942, 6.102, 23.773], [8.608, 9.44, 20.079], [3.556, 0.391, 17.88], [2.014, 7.85, 21.954], [9.758, 9.605, 23.721], [9.754, 6.109, 23.728], [8.726, 9.812, 16.593], [9.61, 0.43, 14.224], [5.795, 0.852, 23.342], [4.545, 4.36, 21.761], [8.387, 6.106, 22.251], [5.763, 2.36, 17.129], [4.589, 8.014, 19.635], [4.544, 0.852, 21.756], [7.27, 4.354, 21.958], [7.296, 6.109, 17.65], [7.269, 0.854, 21.957], [3.746, 6.09, 20.029], [4.5, 6.112, 23.719], [8.779, 6.074, 20.108], [0.47, 2.608, 19.665], [5.798, 4.354, 23.345], [4.473, 0.903, 19.677], [7.268, 7.854, 21.96], [4.547, 4.214, 19.663], [2.018, 0.852, 21.954], [9.797, 0.854, 21.767], [9.756, 2.604, 23.722], [6.943, 9.604, 23.773], [2.015, 4.356, 21.948], [3.132, 9.602, 22.237], [4.501, 9.605, 23.71], [9.906, 0.94, 19.637], [6.196, 8.805, 15.12], [0.552, 0.852, 23.348], [9.796, 4.356, 21.768], [5.794, 7.853, 23.346], [9.46, 2.401, 16.395], [0.553, 4.353, 23.349], [0.66, 7.852, 17.861], [0.55, 7.851, 23.352], [0.593, 9.321, 15.939], [1.699, 6.099, 23.772], [0.658, 9.56, 19.894], [1.699, 2.606, 23.765], [8.107, 0.924, 18.489], [3.69, 4.589, 17.736], [7.331, 2.826, 18.499], [3.135, 6.104, 22.24], [8.385, 9.604, 22.25], [4.502, 2.605, 23.71], [10.123, 4.394, 19.547], [6.943, 2.604, 23.769], [6.318, 4.712, 18.869], [3.265, 9.65, 20.108], [8.387, 2.604, 22.248], [10.052, 7.703, 19.724], [3.134, 2.605, 22.235], [3.348, 2.611, 20.103], [8.558, 2.808, 20.109], [9.797, 7.851, 21.767], [0.89, 6.064, 19.649], [2.102, 6.14, 17.8], [7.412, 9.448, 18.36], [4.544, 7.852, 21.758], [4.848, 0.753, 16.501], [6.074, 5.235, 16.298], [3.429, 2.482, 11.351], [8.653, 4.447, 17.827], [9.725, 8.232, 13.871], [1.597, 5.531, 10.962], [7.782, 3.332, 9.93], [3.755, 2.11, 15.76], [8.444, 4.47, 14.785], [4.188, 7.306, 10.601], [1.377, 1.371, 15.496], [9.918, 6.248, 15.956], [6.233, 7.498, 18.632], [4.75, 3.9, 16.185], [7.463, 9.504, 13.756], [6.261, 5.772, 13.541], [9.976, 4.254, 16.011], [3.477, 4.294, 14.925], [2.211, 3.752, 12.667], [9.719, 8.076, 16.331], [5.819, 1.602, 13.566], [2.326, 6.725, 15.891], [5.828, 2.406, 19.755], [0.445, 0.517, 17.903], [2.432, 2.558, 14.44], [10.236, 0.657, 16.045]]}, "run_times": ["melt and quench of 2 cells with the learned potential PET-MAD, 64 runs (170 atoms): 2,412 to 5,219 s each on 4 vCPUs (AMD EPYC, Intel Xeon).", "r²SCAN relaxation, 128 runs (170 atoms): 120 to 754 s each on 16 vCPUs (AMD EPYC, Intel Xeon).", "HSE06 single point, 4 runs (170 atoms): 473 to 785 s each on 16 vCPUs (AMD EPYC, Intel Xeon)."]}